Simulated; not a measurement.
{"property": "adsorption energy", "adsorbate": "GeCl4", "adsorbate_name": "germanium tetrachloride", "adsorbate_formula": "Cl4Ge", "surface": "α-quartz SiO₂(0001) with 9.7 geminal silanols per nm²", "series": ["Adsorption of the compounds MCl4 on α-quartz SiO₂(0001) with 9.7 geminal silanols per nm², changing the central atom M", "Adsorption of GeCl4 on hydroxylated SiO₂, changing its form and face"], "definition": "The energy of the slab with one adsorbate, less those of the relaxed clean slab and the free adsorbate, so that a negative one means binding. It has no zero-point, thermal or spin–orbit term.", "method": "Plane-wave PAW DFT, with a dipole correction and Gaussian smearing of 0.01 eV, extrapolated to none. r²SCAN+rVV10 relaxed the slabs at a cutoff of 570 eV with the Γ point. rev-vdW-DF2, RPBE-D3, HSE06-D3 and ωB97M-V are self-consistent single points on those structures, at 510 eV (570 for ωB97M-V). D3 is the dftd3 library's, with zero damping for RPBE and Becke–Johnson damping for HSE06. The free adsorbate is in a box, at Γ. The DFT code's cutoffs are the middle of a smooth edge, and its single points have its search for lower electronic states. The slab's runs have no spin, and that with the adsorbate was tested for a magnetic state.", "slab": "The slab was cut from the bulk crystal, with five planes of Si. Its lowest layers are held at the bulk's places, and their cut bonds are capped with OH. Its top was annealed with the learned potential PET-MAD-S 1.6, and r²SCAN+rVV10 then chose among several forms. Its cell has 35 Si, 84 O and 28 H, and one adsorbate on one side, which is 0.70 per nm².", "search": "The learned potential PET-MAD with D3 and another learned potential proposed poses from 208 starts and 48 further moves. DFT took a few steps in 10 trials, and went on to relax 4. The search was for the whole molecule, and didn't look for its reactions, whose products may lie much lower. Starts were put in contact, so a barrier may lie between the gas and a structure here.", "known_errors": "Against 14 measured energies of small molecules on hydroxylated silica, r²SCAN+rVV10 failed our check. It missed them by 0.51 eV on average (95% of their mean), mostly binding too strongly, and changes between like cases by 0.30 eV (326%). The other methods' errors in the energies were 83% in rev-vdW-DF2, 78% in RPBE-D3, 101% in HSE06-D3 and 93% in ωB97M-V. All but one of those cases set a powder against the best site of a small patch of glass, which has deep hollows and strained Si. They leave out additions across a Si–O bond, by a rule made after the first results. On quartz, the one crystal, r²SCAN+rVV10's error was 5%. None of those adsorbates had Cl or Ge. In 76 adsorptions of molecules on silicon and, less often, its oxide and nitride, mostly weak ones, the mean differences from our values corrected to CCSD(T) were 8% (0.05 eV) for r²SCAN+rVV10, 10% for rev-vdW-DF2, 12% for ωB97M-V, 15% for RPBE-D3 and 17% for HSE06-D3. In 70 random cases, two searches that were at least as thorough as this one differed by over 0.05 eV in five (by up to 1.2 eV, or about 50%), and in a sixth only one of them found a minimum with the molecule whole. So a lower structure is missed in a few per cent or more. In 25 cases, 1.3 to 2 times the area moved the energy by 0.02 eV on average (1%), and 0.19 at most. In 27 cases on nine crystalline faces, a slab half as thick again moved it by 0.01 eV on average (1%) and 0.08 at most, but on rutile TiO₂(110) the thickness moved it by up to 0.3 eV (12%).", "adsorption_energy_eV": {"r²SCAN+rVV10": -0.41, "rev-vdW-DF2": -0.33, "RPBE-D3": -0.34, "HSE06-D3": -0.44, "ωB97M-V": -0.44}, "agreement": "The 5 functionals agree on the sign. They span 0.11 eV, or 27% of r²SCAN+rVV10's value.", "in_r²SCAN+rVV10": {"geometry": {"about": "A bond here is a distance within 0.4 Å of the sum of two covalent radii, or 0.3 Å with H.", "binding": "No atom of it is within bonding distance of the surface, and it has no ordinary hydrogen bond.", "pair_that_comes_nearest_to_a_bond_ang": {"adsorbate Ge to surface O": 3.18}, "height_of_its_lowest_Cl_over_the_outermost_O_ang": 2.25, "its_most_changed_bonds_free_and_adsorbed_ang": {"Ge–Cl": [[2.115, 2.124], [2.114, 2.12], [2.115, 2.118], [2.115, 2.117]]}, "largest_move_in_the_slab_but_for_H_ang": {"O": 0.06}, "shortest_distance_to_its_periodic_images_ang": 9.63}, "parts_of_the_energy_eV": {"straining_the_slab": 0.01, "straining_the_adsorbate": 0.01, "joining_the_two_in_those_shapes": -0.43}, "rVV10's_term_within_the_whole_eV": -0.28, "bader_charges_e": {"net_on_the_adsorbate's_atoms": 0.01}, "dipole_of_the_free_adsorbate_debye": 0.0, "shift_of_the_vacuum_level_on_adsorption_eV": 0.02, "vibrations": {"about": "Harmonic and unscaled. The slab is fixed. Modes against the surface are rough, and those under 100 cm⁻¹ aren't listed.", "free_per_cm": [450, 448, 448, 387, 168, 168, 168, 123, 123], "adsorbed_per_cm": [444, 443, 439, 381, 171, 169, 167, 132, 131], "change_of_zero_point_energy_on_adsorption_eV": 0.01}, "structure": {"about": "In Å, from the slab's nearest atom, with z along the outward normal.", "cell_ang": [[12.878, 0.0, 0.0], [-6.439, 11.153, 0.0], [0.0, 0.0, 30.0]], "adsorbate": ["Ge 0.14 -1.73 3.21", "Cl -0.59 -3.66 2.75", "Cl 2.00 -1.34 2.25", "Cl 0.49 -1.64 5.30", "Cl -1.29 -0.24 2.73"], "nearest_atoms_of_the_slab": ["H 0.00 0.00 0.00", "O -0.36 -1.79 0.07", "H -1.31 -1.98 0.04", "H 0.92 -4.78 0.02", "H 3.31 -3.55 0.12", "H 2.40 1.21 0.13", "H 4.60 -1.60 0.01", "O 1.34 -3.93 -0.20", "O 0.42 0.86 -0.20", "O 1.85 -1.77 -1.38", "Si 0.60 -2.68 -0.92", "O 4.27 -3.36 0.12", "O 3.35 1.42 0.12"]}}, "orbital_levels_from_the_vacuum_eV": {"about": "A thin slab's edges differ from a thick crystal's, and may be those of either face. An empty level within 1.2 eV of the vacuum is left out.", "r²SCAN+rVV10": {"clean_slab_over_the_whole_zone": {"highest_filled": -8.37, "lowest_empty": -1.91}, "free_adsorbate": {"highest_filled": -8.57, "lowest_empty": -3.28}, "with_the_adsorbate_on_the_mesh": {"highest_filled": -8.4, "lowest_empty": -3.47, "shares_of_those_on_the_adsorbate": [0.01, 0.97]}}, "HSE06": {"clean_slab_over_the_whole_zone": {"highest_filled": -9.29, "lowest_empty": -1.64}, "free_adsorbate": {"highest_filled": -9.27, "lowest_empty": -2.94}, "with_the_adsorbate_on_the_mesh": {"highest_filled": -9.26, "lowest_empty": -3.09, "shares_of_those_on_the_adsorbate": [0.88, 0.96]}}}, "runs_below": "They are those on the slab with its adsorbate, and any that ran out of memory. The references' had like inputs, and are left out with their warnings. The first steps were stopped after six on purpose, which the DFT code can call a failure.", "run_times": ["relaxations with a learned potential, and not DFT (152 atoms): 28 s on one shared H100.", "search for poses with the learned potential PET-MAD-S 1.6.0 and D3 (152 atoms): 1,514 s on 16 vCPUs (Intel Xeon).", "r²SCAN+rVV10 first steps from several poses in the DFT code, 3 runs (152 atoms): 141 to 277 s each on 8 vCPUs (AMD EPYC).", "r²SCAN+rVV10 relaxation, 4 runs (152 atoms): 29 to 426 s each on 8 vCPUs (AMD EPYC, Intel Xeon).", "r²SCAN+rVV10 forces at displaced structures, for vibrations, in the DFT code (152 atoms): 2,194 s on 8 vCPUs (Intel Xeon).", "r²SCAN+rVV10 single point, 2 runs (152 atoms): 99 to 266 s each on 8 vCPUs (AMD EPYC).", "rev-vdW-DF2 and RPBE single points (152 atoms): 46 s on 8 vCPUs (AMD EPYC).", "HSE06 single point (152 atoms): 289 s on 8 vCPUs (AMD EPYC).", "run in the DFT code that needed more memory: 521 s on 8 vCPUs (AMD EPYC).", "ωB97M-V single point (152 atoms): 737 s on 16 vCPUs (Intel Xeon)."]}